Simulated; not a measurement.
{"material": "amorphous Sb₃₂As₂₈S₄₀", "family": "infrared chalcogenide glasses", "design": {"base": "As", "second": "S", "second_percent": 40, "third": "Sb", "third_percent": 32, "fourth": null, "fourth_percent": 0}, "nominal_atomic_percent": {"As": 28.0, "S": 40.0, "Sb": 32.0}, "method": "A learned potential (a NEP) cooled 6 melts of about 100 atoms (starting temperature 1200 K) at 0.7 K/ps, under 0.3 GPa, and another, PET-MAD, annealed them. r²SCAN+rVV10 then relaxed each glass's atoms and volume at 0 K. The melts were cooled under a load, which was chosen to bring six trial glasses near their measured densities. So fast a quench leaves more disorder than a real glass has, and the composition may really crystallise or unmix. VASP then calculated the cells in r²SCAN+rVV10 at one k-point, without spin. A learned potential proposes how the ions follow a strain or a field, and directions in which it slides are pinned. That can leave one cell's modulus a fifth too high. The moduli are Voigt's averages, an upper bound. Neighbours are counted within 0.4 Å of the sum of their covalent radii but not across four-membered rings, and their means are over the atoms. The mean bond length averages each kind of bond's median. The formation energy is from the elements' crystals and molecules, with no correction. The electrons' responses are plain r²SCAN's. The spectrum is of independent electrons on a finer mesh, with the empty bands raised by HSE06's shift. Tauc's line is fitted where α is 100,000 to 400,000 per cm. The index is at 1550 nm, from that spectrum alone. The index leaves out the defects' absorption, below the Tauc gap or under 0.25 eV in r²SCAN. A nearly gapless cell's index can be a fifth from the others'.", "check_against_measurements": {"summary": "Against measurements on chalcogenide films and glasses, this method's mean error, and its root-mean-square error in a change, were: density 3% low and 4% (32 cases, and 1 with no value); Young's modulus 14% low and 20% (32 cases); index 7% high and 11% (18 cases); dielectric constant κ 4% high and 24% (8 cases, and 2 with no value); Tauc gap 22% low and 29% (27 cases). Over amorphous materials of all sorts, they were 1% high and 2% for 50 bond lengths, and 1% high and 13% for 53 coordination numbers. Between like materials the Tauc gap did no better than predicting no change. There were too few cases to judge dielectric constant κ. No formation energy or thermal conductivity was compared.", "properties": {"density": {"bar": "met", "least_change_taken_as_resolved": "10%"}, "Young's modulus": {"bar": "missed, with an error in a change of 20%, against a bar of 13% and 44% for predicting no change", "least_change_taken_as_resolved": "22%"}, "refractive index": {"bar": "missed, with an error in a change of 11%, against a bar of 3.5% and 22% for predicting no change", "least_change_taken_as_resolved": "13%"}, "mean bond length": {"bar": "missed, with an error in a change of 2.7% among films, against a bar of 2% and 22% for predicting no change", "least_change_taken_as_resolved": "4%"}, "mean coordination number": {"bar": "missed, with an error in a change of 13% (15% among films), against a bar of 10% and 69% for predicting no change", "least_change_taken_as_resolved": "17%"}}, "failed": {"Tauc gap, between like materials": "an error in a change of 29%, against a bar of 9% and 24% for predicting no change"}}, "remarks": ["Tauc's line is fitted to the cells' mean r²SCAN spectrum of independent electrons, raised by that much, where α is 100,000 to 400,000 cm⁻¹."], "density_g_per_cm3": {"mean": 4.384, "standard_error": 0.04, "cells": 6}, "youngs_modulus_gpa": {"mean": 21.749, "standard_error": 1.63, "cells": 6}, "refractive_index": {"mean": 3.32, "standard_error": 0.046, "cells": 4}, "static_dielectric_constant": {"mean": 18.957, "standard_error": 0.17, "cells": 3}, "tauc_gap_ev": {"mean": 1.101, "standard_error": 0.051, "cells": 4}, "mean_coordination": {"mean": 2.647, "standard_error": 0.017, "cells": 6}, "mean_bond_length_angstrom": {"mean": 2.518, "standard_error": 0.002, "cells": 6}, "formation_energy_ev_per_atom": {"mean": -0.07, "standard_error": 0.005, "cells": 6}, "neighbours": {"As": {"As": {"number": 1.798, "median_distance_angstrom": 2.487}, "S": {"number": 0.411, "median_distance_angstrom": 2.265}, "Sb": {"number": 0.845, "median_distance_angstrom": 2.709}}, "S": {"As": {"number": 0.288, "median_distance_angstrom": 2.265}, "Sb": {"number": 1.733, "median_distance_angstrom": 2.491}}, "Sb": {"As": {"number": 0.74, "median_distance_angstrom": 2.709}, "S": {"number": 2.167, "median_distance_angstrom": 2.491}, "Sb": {"number": 0.167, "median_distance_angstrom": 2.941}}}, "spectrum": {"note": "Near and below the gap it includes the defect states that so fast a quench leaves.", "photon_energy_ev": [0.1, 0.6, 1.1, 1.6, 2.1, 2.6, 3.1, 3.6, 4.1], "epsilon_2": [0.0, 0.002, 0.497, 2.739, 5.853, 8.707, 10.947, 12.28, 12.741]}, "notes_on_the_results": {"remarks": ["Cell 4 gave no response to a field. The electrons didn't reach self-consistency.", "HSE06's highest filled and lowest empty levels at Γ, which may be a defect's, lie 0.88, 1.17, 1.38, 1.38 eV apart in the cells. It puts the six levels on each side of the gap 0.38 eV further apart, on average, than r²SCAN does.", "The cells' own indices are 3.243, 3.378, 3.236, 3.418, and those cells' mean density is 4.412 g/cm³."]}, "run_times": ["melt and quench on a learned NEP in LAMMPS, and an anneal on PET-MAD-S 1.6, 6 runs (100 atoms): 890 to 1,351 s each on 4 vCPUs (AMD EPYC).", "r²SCAN+rVV10 relaxation in VASP, 6 runs (100 atoms): 301 to 1,568 s each on 16 vCPUs (AMD EPYC).", "r²SCAN response to a field in VASP, 3 runs (100 atoms): 1,435 to 3,925 s each on 16 vCPUs (AMD EPYC).", "r²SCAN+rVV10 force constants in VASP, 3 runs (100 atoms): 399 to 472 s each on 16 vCPUs (AMD EPYC, Intel Xeon).", "r²SCAN+rVV10 elastic constants in VASP, 6 runs (100 atoms): 712 to 1,285 s each on 16 vCPUs (AMD EPYC, Intel Xeon).", "HSE06 levels in VASP, 4 runs (100 atoms): 136 to 244 s each on 16 vCPUs (AMD EPYC).", "r²SCAN optical spectrum in VASP, 4 runs (100 atoms): 357 to 744 s each on 16 vCPUs (AMD EPYC).", "r²SCAN response to a field in VASP, with no result: 8,229 s on 16 vCPUs (AMD EPYC)."]}